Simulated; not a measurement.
{"formula": "Hf3SnO8", "space_group": "P2", "property": "point defect", "of": {"defect": "Sn vacancy"}, "method": {"name": "r²SCAN supercell at one k-point, searched from several starting structures in PBEsol, corrected for its size, and set against HSE06's band edges", "program": "VASP 6.6.1, with our DFT code for the band edges and the permittivity, and pydefect 0.10.1 for the correction", "known_error": "This sort of defect wasn't checked systematically, but donors' levels deeper than 0.1 eV were 0.4 eV from measured ones on average, and anion vacancies' 0.6 eV, and localised holes were up to 0.8 eV too deep; formation energies were 0.5 eV off for Schottky and Frenkel pairs, nearly all in halides, and a like calculation of neutral oxygen vacancies was 0.8 eV off."}, "notes": ["Charges from +4 to −4 were calculated, in a supercell of 96 atoms whose images lie 11.3 Å apart. There, at one mean-value k-point, away from Γ, VASP relaxed 79 defect structures with PBEsol, and then, with r²SCAN, the best at each charge that the defect held. A relaxation stops, often at its first step in the second functional, once it is predicted to gain under 4 meV more in the first or 8 meV in the second, and that gain is counted. One that runs out of steps may have up to 50 meV left. The size correction (after Kumagai and Oba) uses a static permittivity of 17 to 21 by axis.", "At a charge of −2 or above, the vacancy's holes can bond the anions around it in many ways. So further starting structures brought those anions together, or moved one towards the empty site. The most promising new structures, if any, were also relaxed in r²SCAN, and count where it finds them clearly lower. A still lower one isn't ruled out.", "The remaining notes are on the crystal's structure and ground state.", "The gap in r²SCAN is typically 20 to 30% too narrow, by our tests."], "caution": "Some of these results are doubtful; see the notes after them.", "values": {"host_band_gap_eV": 5.51, "stable_charges": null, "transition_levels": [{"charges": "-2/-3", "above_valence_band_eV": null, "below_conduction_band_eV": null}, {"charges": "-3/-4", "above_valence_band_eV": 2.04, "below_conduction_band_eV": 3.47, "kind": "hole localised at the defect"}], "formation_energy_with_fermi_level_at_valence_band_top_eV": {"+4": 3.24, "+3": 3.9, "+1": 6.13, "0": 7.91, "-2": null, "-3": 13.25, "-4": 15.3}, "formation_energy_with_fermi_level_in_mid_gap_eV": 4.28, "growth_for_these_energies": {"favours_the_defect": "most", "chemical_potentials_from_elements_at_0_K_eV": {"Sn": -3.41}, "in_equilibrium_with": ["the phases into which the crystal would decompose, in its place", "O₂ gas at 1000 K and 1 bar", "solid SnO₂ from the Materials Project"]}, "opposite_growth": {"chemical_potentials_from_elements_at_0_K_eV": {"Sn": 0.0}, "in_equilibrium_with": ["the phases into which the crystal would decompose, in its place", "elemental Sn"], "adds_to_formation_energy_eV": 3.41}, "unpaired_electrons": {"-3": 1, "-4": 0}, "capture_of_a_carrier": {"charge_before": -3, "captures": "electron", "zero_phonon_line_eV": 3.47, "relaxation_energy_eV": 1.22, "mean_phonon_energy_meV": 51, "huang_rhys_factor": 24.0, "classical_barrier_to_nonradiative_capture_eV": 1.04, "emission_peak_if_radiative_eV": 2.25, "emission_width_at_300_K_eV": 0.67}}, "structure": {"cell": {"a": 4.882, "b": 5.728, "c": 5.217, "beta": 90.51}, "sites": [["Hf", "1a", 0, 0, 0], ["Hf", "1b", 0, 0.6424, 0.5], ["Hf", "1c", 0.5, 0.4998, 0], ["Sn", "1d", 0.5, 0.1474, 0.5], ["O", "2e", 0.2208, 0.7115, 0.83], ["O", "2e", 0.231, 0.9239, 0.329], ["O", "2e", 0.2729, 0.4225, 0.3251], ["O", "2e", 0.2752, 0.2105, 0.8249]], "relaxed_in": "r²SCAN", "starting_structure": "a calculated one from the Materials Project"}, "ground_state": {"method": "r²SCAN", "program": "our DFT code", "energy_above_hull_meV_per_atom": 34, "magnetic_order": "none"}, "notes_on_the_results": {"notes": ["Aligned by the mean electrostatic potential, HSE06's valence-band top lies 0.75 eV below r²SCAN's, and its conduction-band bottom 0.34 eV above r²SCAN's, whose gap is 4.41 eV with the supercell's settings. These values leave out spin–orbit coupling, which hardly changes the ground state's gap. Unless it is said below, a deep level stays put while those edges move, so its depth changes by that edge's shift.", "The level (−2/−3) isn't given: a further hole may well be held like the one before it, but this method can't show how deeply. At the level (−3/−4) the hole is localised on a single O (one with 2 Hf neighbours). Its energy is taken from the orbital that it empties, in the distorted cell with that orbital filled, since r²SCAN would spread it out, and moves with the valence-band top from r²SCAN to HSE06.", "At a charge of −4, its 6 nearest O (at first 2.03 to 2.13 Å away) move about 0.2 Å outwards. At a charge of 0, one O atom nearby moves 2.1 Å, into the empty site, and then has 2 O at 1.45 to 1.51 Å. At a charge of +1, with one unpaired electron and 84% of the atoms' spin on three O, one O atom nearby moves 2.3 Å, into the empty site, and then has 2 O at 1.36 to 1.40 Å. At a charge of +3, with one unpaired electron and 57% of the atoms' spin on one O, one O atom nearby moves 1.9 Å, into the empty site, and then has 2 O at 1.45 Å, while one other O atom moves 1.5 Å, and 5 atoms have between them formed 3 O–O bonds of 1.37 to 1.46 Å. At a charge of +4, one O atom nearby moves 1.9 Å, into the empty site, and then has 2 O at 1.43 to 1.46 Å, while one other O atom moves 1.8 Å, and 5 atoms have between them formed 3 O–O bonds of 1.34 to 1.46 Å. At a charge of −3 the defect has the localised hole. 76% of its orbital is on one O. The O's 2 bonds to Hf, of 1.91 to 1.97 Å, lengthen by 0.16 Å.", "These energies put the crystal 34 meV per atom above its competing phases of other formulas, so it is taken as level with them, which narrows the chemical potentials' range or fixes them.", "At a charge of −3 the defect can capture an electron from the conduction-band bottom, which frees 3.47 eV. The atoms then move, by 3.3 amu^½ Å in mass-weighted distance, and give 1.22 eV to phonons, so the emission peaks at 2.25 eV. Of that relaxation, 0.26 eV is the correction for the cell's size, mostly for the ions' polarisation beyond it. The motion and its forces are only those within the cell. By the forces that set off that motion, the phonons' mean energy is 51 meV, and so the Huang–Rhys factor is 24. That makes the band 0.58 eV wide at half its height in the cold, and 0.67 eV at 300 K. The two states' parabolas cross 1.0 eV up, which is the classical barrier to capture without light. Any error in HSE06's gap passes into these energies. Stiff modes rule the phonons' mean energy, so the Huang–Rhys factor is a lower bound. The electron is taken from its band's edge, though by this method it first traps itself in this crystal, by 0.54 eV, which would lower the zero-phonon line by as much. In our tests in GaN, this method's emission peaks were 0.15 to 0.9 eV too low.", "These further numbers aren't settled. A state at a charge of −2 isn't counted, since this method can't put a further, loosely held hole on the same footing as the trapped first one. If it is counted, then by r²SCAN's own states, at +4, +3, +2, +1, 0, −1, −2, −3 and −4, without the trapped one, (−1/−4) lies 1.86 eV above the valence-band top, and the metastable (−2/−3) lies 1.86 eV above the valence-band top.", "The closed shell at a charge of +2 came out unstable beside a stable open one, from whose structure it wasn't started. So a lower form or spin of it may have been missed, and its energy and levels aren't settled. With the Fermi level at the conduction-band bottom, Hf on Sn's site and a distant vacancy of Hf together cost 1.0 eV less, so there this vacancy may turn into such a pair. By this method a hole also traps itself in the perfect crystal, by 0.74 eV, so no more than the rest of its depth binds it to the defect. Whether a charge more positive than −2 is stable isn't known, since that turns on an energy that this method can't give.", "These numbers aren't settled, and are only for information. The charges that came out stable are +4, +3, +1, 0, −3 and −4. With the Fermi level at the valence-band top, the formation energy came out at 5.29 eV at a charge of +2, 9.73 eV at −1 and 13.00 eV or less at −2. A bound isn't a run's energy, but that of the next charge with a weakly bound carrier added. Counted from the valence-band top, the runs put the level (+4/+3) at 0.66 eV, the level (+3/+1) at 1.12 eV, the level (+1/0) at 1.78 eV and the level (0/−3) at 1.78 eV.", "O₂ is taken as no richer than at 1000 K and 1 bar, and all else is at 0 K. With the Fermi level less than 1.68 eV below the conduction-band bottom its energy is below zero, so it would form until it had pushed the Fermi level back.", "The size correction reaches 2.7 eV, so the energy at a charge of −4 is less sure. Only the nearest neighbours are listed, so longer bonds may be left out. HSE06 often makes so wide a gap too narrow, by a few tenths of an eV or, in the widest, by over 2 eV, so levels may lie further from one edge or both than is given, and one just inside the true gap may be missed. The edges' error also passes into the formation energies of charged states, and of those with a shallow or localised carrier."]}, "run_times": {"this_property": ["Our DFT code, r²SCAN single point (12 atoms, 72 k-points): 16 s on 4 vCPUs (Intel Xeon Platinum 8488C).", "Our DFT code, HSE06 single point with band energies (12 atoms, 36 k-points, bands at 2 k-points): 48 s on 16 vCPUs (AMD EPYC).", "Our DFT code, r²SCAN single point with band energies (12 atoms, 128 k-points, bands at 4 k-points): 18 s on 4 vCPUs (Intel Xeon 6975P-C).", "Our DFT code, r²SCAN DFPT Γ-point phonons, permittivity and Born charges with their ground state (12 atoms, 72 k-points, further k-points of its own for the field's response): 28 s on 16 vCPUs (AMD EPYC).", "pydefect, finite-size charge corrections, 83 runs: 2 to 4 s each on 4 vCPUs, summing to 3.6 min.", "Its runs, timed or not, include those on the perfect crystal, and any on an element, but not those behind its hull of competing phases."]}}